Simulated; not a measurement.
{"formula": "ScMnPt2", "space_group": "I4/mmm", "property": "plasma frequency and Fermi velocity", "method": {"name": "r²SCAN", "program": "The DFT code and BoltzTraP2 26.3.1", "known_error": "In our tests on 28 metals, its plasma frequencies missed the measured ones by 13% in the median and were mostly too high, most of all in the magnets Fe and FeSn, at 1.7 and 2.6 times the measured."}, "notes": ["BoltzTraP2 interpolated the bands from 301 irreducible k-points. The sums over the Fermi surface are at 300 K, without spin–orbit coupling. The plasma frequency is Drude's, unscreened. All electrons are taken to have one mean free path λ, which isn't calculated. Correlations that make electrons heavier are left out.", "These are the figures of the magnetic order that is given, and can change much with that order.", "The remaining notes are on the crystal's structure and ground state.", "r²SCAN can give a metal moments that are too large, or that the real one lacks, and can choose the wrong order."], "values": {"plasma_frequency_eV": 5.16, "rms_fermi_velocity_1e5_m_per_s": 7.33, "resistivity_times_mean_free_path_1e-16_ohm_m2": 14.4, "lowest_plasma_frequency_eV": 3.71, "highest_plasma_frequency_eV": 7.23, "resistivity_times_mean_free_path_along_best_axis_1e-16_ohm_m2": 7.03, "resistivity_times_mean_free_path_along_worst_axis_1e-16_ohm_m2": 30.1, "spin_polarisation_of_current_percent": -1}, "structure": {"cell": {"a": 4.183, "c": 7.37}, "sites": [["Sc", "2a", 0, 0, 0], ["Mn", "2b", 0, 0, 0.5], ["Pt", "4d", 0, 0.5, 0.25]], "relaxed_in": "r²SCAN", "starting_structure": "a calculated one from the Alexandria database"}, "ground_state": {"method": "r²SCAN", "program": "dft", "energy_above_hull_meV_per_atom": 35, "magnetic_order": "ferromagnetic"}, "notes_on_the_results": {"notes": ["The plasma frequency is 3.71 eV in the ab plane and 7.23 along c, with a root mean square of 5.16.", "The resistivity times λ is 30.1 × 10⁻¹⁶ Ω m² in the ab plane and 7.03 along c, with a harmonic mean of 14.4.", "The mean plasma frequency is 3.63 eV for the majority spin and 3.66 eV for the minority spin, which add in squares. In these sums the two spins have 0.13 and 0.18 states per eV and atom, with root-mean-square velocities of 7.94 and 6.85 × 10⁵ m/s. With one relaxation time, the current's spin polarisation is 1%, in favour of the minority spin.", "The remaining notes are on the crystal's structure and ground state.", "The crystal lies 35 meV per atom above another structure of this formula, one from OQMD in space group P4/mmm."]}, "run_times": {"this_property": ["r²SCAN single point with band energies, 3 runs (4 atoms, 3,456 k-points, spin-polarised): from 11 s (bands at 114 k-points) to 25 s (bands at 320 k-points) on 16 vCPUs (Intel Xeon), summing to 49 s.", "BoltzTraP2, band interpolation and Boltzmann transport, 2 runs (4 atoms, 8 bands): 18 s (114 irreducible k-points) and 19 s (301 irreducible k-points) on 4 vCPUs (AMD EPYC).", "Together these used 16 vCPU-minutes."]}}